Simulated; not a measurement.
{"title": "Later ligand exchange, on amorphous SiO₂ with 4.1 OH per nm²: first FeCp₂ binds at O–H and loses Cp as CpH; and in this step the grafted group loses Cp as CpH to another O–H", "sort": "later ligand exchange", "process": "Steps of this sort occur in a precursor's half-cycle of atomic layer deposition. These molecules and this surface are one of many combinations that were calculated for comparison, and need not be a working process.", "equation": "O–H* + O–Fe(C₅H₅)* → (O)₂Fe* + CpH", "notation": "A star marks what is bound to the surface. The atoms before a grafted atom count the surface's hydrogens that its ligands have taken, and it may be bonded to more. Cp is cyclopentadienyl.", "surface": "amorphous SiO₂ with 4.1 OH per nm², carrying the product of O–H* + FeCp₂ → O–Fe(C₅H₅)* + CpH. Its Fe atom is bonded to one O and one OH of the face's own", "molecules": ["FeCp₂, bis(cyclopentadienyl)iron", "CpH, cyclopentadiene"], "series": [{"series": "on amorphous SiO₂ with 4.1 OH per nm²: first M(C₅H₅)₂ binds at O–H and loses Cp as CpH; and in this step the grafted group loses Cp as CpH to another O–H", "what_changes": "the central atom M", "here": "Fe"}, {"series": "on amorphous SiO₂ with 4.1 OH per nm²: first FeL₂ binds at O–H and loses L as HL; and in this step the grafted group loses L as HL to another O–H", "what_changes": "the ligand L", "here": "Cp"}], "method": {"slab": "The slab was cut from a glass that the learned potential PET-MAD-S 1.6 quenched from the melt, and that r²SCAN+rVV10 relaxed to zero stress. Its lower part is held, and the cut bonds there are capped with H or OH. That potential chose which silanols to condense, and annealed the top, and r²SCAN+rVV10 then chose among several forms. This is one patch of 1.5 nm² of one glass, whose sites differ from each other and from other patches'. It has strained small rings, and hollows about 5 Å deep. The first exchange was kept to silanols with another Si's within 3.2 Å, so that a second is in reach. For this record DFT relaxed all but the 34 held atoms of the slab's 111 (FeSi₂₉C₅H₁₆O₆₀), in a periodic cell of 12.05 by 12.04 Å at 91° (1.45 nm²) that is 25 Å high.", "dft": "Plane-wave PAW DFT in our DFT code, with a cutoff of 540 eV (around which the plane waves fade out), the Γ point alone, Gaussian smearing of 0.01 eV and a dipole correction. Each gas is one molecule in a box, at the same cutoff. Structures were converged on r²SCAN+rVV10's own forces, to 0.03 eV/Å unless a doubt says otherwise, by our optimiser, in which a learned potential only chooses the next point. Each energy is then a single point with a search for lower electronic states, magnetic ones included. The values in HSE06-D3(BJ), rev-vdW-DF2, RPBE and ωB97M-V are such single points on r²SCAN+rVV10's structures, and not those methods' own minima or saddles. RPBE has no dispersion term, so can put a state that dispersion binds, as it does a large adsorbed molecule, far too high.", "search": "Paths were searched with the potential PET-MAD (PET-MAD-S 1.6, learned from r²SCAN without spin), with D3(BJ) added. From 10 choices of reacting atoms it relaxed 224 poses with the bonds half made, tried to climb from 32 of them to saddles, and drove the bonds from 20 other starts, and found 50 paths, repeats included. The choices were of these sorts: at an OH bonded to one Fe and one Si, with that group's own hydrogen; at an OH bonded to one Si, with that group's own hydrogen; at an OH bonded to one Fe and one Si, with the proton of a neighbour, an OH bonded to one Si. A second learned potential made 185 further searches for saddles. 8 of the lowest paths were then tried in DFT. The record gives one that runs downhill from the gas if there is one, and otherwise the lowest, preferring those without side reactions. Each saddle has a negative curvature in DFT, and was followed down on both sides. A lower path, or another reaction altogether, may exist. For the product, DFT also began from a like step's form, with this step's elements put in and relaxed on a learned potential.", "zero_point_terms": "They are harmonic, from the vibrations of 14 atoms at and around the reacting bonds, with all the others held. Each is for r²SCAN+rVV10's own states, and needn't suit a method whose value is between others.", "warnings": "The optimiser's points go through the program's interface for dynamics, which can warn of a trajectory's energy whenever the search jumps to an unrelated structure. A real change of electronic state at a given structure shows against its single point, and is then listed as a doubt."}, "known_errors": ["This sort of step missed our check against measurements. Against 4 measured apparent activation energies, of silanes with silica's OH and of water with Al–CH₃, with zero-point terms added, r²SCAN+rVV10 was off by 0.27 eV on average (31% of their mean size), and too low in 2. On the same structures the error was 0.26 eV (30%) in HSE06-D3(BJ), 0.28 eV (33%) in rev-vdW-DF2, 0.48 eV (56%) in RPBE. Of 5 differences over 0.3 eV between those cases, r²SCAN+rVV10 had the right sign in 3, and was off by 0.45 eV (55%) on average. One reference was measured in supercritical CO₂, and one is our slope through two measured rates. No barrier of a metal precursor, or on a nitride, was checked. As a rough test of energies, one molecule's ligand exchanges in r²SCAN+rVV10 released this share of a whole cycle's measured heat, which includes the film's condensation: 72% for Al₂O₃.", "In 97 random steps of this kind, searched with one potential, a second search with twice the tries found a path more than 0.1 eV lower, or one with no barrier, in 16, where barriers averaged 0.9 eV. Three slower ones hadn't ended, and neither search can find a mechanism that wasn't among its routes.", "On our structures, mostly of non-metals, VASP's single points repeated 133 of r²SCAN+rVV10's barriers to 0.008 eV on average (1% of their mean size), and 159 reaction energies to 0.012 eV (1%). A finer k-mesh moved such values by under 0.01 eV on average (under 1%), and by 0.17 eV at most.", "Energies are electronic ones, extrapolated to no smearing, with no zero-point, thermal or entropy terms and no spin–orbit coupling. They hold for this slab and coverage, and the slab's size wasn't varied for this case."], "doubts": ["Some of these results are doubtful; see the notes after them."], "reacting_bonds": {"site_and_mechanism": "at an OH bonded to one Si, with that group's own hydrogen", "bonds_to_form": ["H95–C102", "Fe101–O94"], "bonds_to_break": ["O94–H95"], "bonds_free_to_break_or_stay": ["Fe101–C102", "Fe101–C103", "Fe101–C104", "Fe101–C105", "Fe101–C106"]}, "outcome": "One saddle was found on the path.", "values": [{"quantity": "barrier", "definition": "The energy of the saddle less that of the surface before the step. The path itself starts 0.31 eV above the latter, and no barrier between those two was calculated.", "eV": {"r²SCAN+rVV10": 1.56, "HSE06-D3(BJ)": 2.13, "rev-vdW-DF2": 1.15, "RPBE": 1.56, "ωB97M-V": 1.99}, "agreement": "The slab's 4 methods with dispersion span 0.98 eV, or 63% of r²SCAN+rVV10's value.", "zero_point_term_to_add_eV": {"r²SCAN+rVV10": -0.09}}, {"quantity": "reverse barrier", "definition": "The energy of the saddle less that of the path's end.", "eV": {"r²SCAN+rVV10": 1.75, "HSE06-D3(BJ)": 2.43, "rev-vdW-DF2": 0.95, "RPBE": 1.36, "ωB97M-V": 2.3}, "agreement": "The slab's 4 methods with dispersion span 1.48 eV, or 85% of r²SCAN+rVV10's value.", "zero_point_term_to_add_eV": {"r²SCAN+rVV10": -0.08}}, {"quantity": "largest rise", "definition": "Each method's own largest rise from one state to a later one, between the reactants and the products, among the states that it calculated. In r²SCAN+rVV10 it's from the surface before the step to the saddle.", "eV": {"r²SCAN+rVV10": 1.56, "HSE06-D3(BJ)": 2.13, "rev-vdW-DF2": 1.63, "RPBE": 1.56, "ωB97M-V": 1.99}, "agreement": "The slab's 4 methods with dispersion span 0.57 eV, or 37% of r²SCAN+rVV10's value.", "zero_point_term_to_add_eV": {"r²SCAN+rVV10": -0.09}}, {"quantity": "reaction energy", "definition": "The energy of the products apart less that of the surface before the step. It's negative where the step releases energy. The surface after was relaxed from this path's end, and may not be in its lowest form.", "eV": {"r²SCAN+rVV10": 1.36, "HSE06-D3(BJ)": 0.96, "rev-vdW-DF2": 1.63, "RPBE": 0.67, "ωB97M-V": 0.96}, "agreement": "The slab's 4 methods with dispersion agree on the sign, and span 0.67 eV, or 49% of r²SCAN+rVV10's value. RPBE, without dispersion, has the same sign as r²SCAN+rVV10.", "zero_point_term_to_add_eV": {"r²SCAN+rVV10": -0.06}}, {"quantity": "reaction energy to the lowest product found", "definition": "The same equation's energy, to the lowest product found, which DFT relaxed from a form that this or a like step had reached. This case's series take this value. In it O99 is bonded to Si79 and Fe101; Fe101 is bonded to O99, O98 and O96.", "eV": {"r²SCAN+rVV10": 0.75, "HSE06-D3(BJ)": 0.37, "rev-vdW-DF2": 1.1, "RPBE": 0.31, "ωB97M-V": 0.32}, "agreement": "The slab's 4 methods with dispersion agree on the sign, and span 0.78 eV, or 104% of r²SCAN+rVV10's value. RPBE, without dispersion, has the same sign as r²SCAN+rVV10."}, {"quantity": "reaction energy before anything leaves", "definition": "The energy of the path's end less that of the surface before the step.", "eV": {"r²SCAN+rVV10": -0.19, "HSE06-D3(BJ)": -0.29, "rev-vdW-DF2": 0.2, "RPBE": 0.21, "ωB97M-V": -0.32}, "agreement": "The slab's 4 methods with dispersion disagree on the sign, and span 0.52 eV, or 274% of r²SCAN+rVV10's value. RPBE, without dispersion, has the opposite sign to r²SCAN+rVV10.", "zero_point_term_to_add_eV": {"r²SCAN+rVV10": -0.01}}, {"quantity": "desorption energy of what leaves", "definition": "The energy of the products apart less that of the path's end. It includes the surface's relaxation afterwards, and no barrier to it was searched for.", "eV": {"r²SCAN+rVV10": 1.55, "HSE06-D3(BJ)": 1.26, "rev-vdW-DF2": 1.43, "RPBE": 0.46, "ωB97M-V": 1.27}, "agreement": "The slab's 4 methods with dispersion agree on the sign, and span 0.29 eV, or 19% of r²SCAN+rVV10's value. RPBE, without dispersion, has the same sign as r²SCAN+rVV10.", "zero_point_term_to_add_eV": {"r²SCAN+rVV10": -0.05}}], "rate_constants": {"about": "log₁₀ of rates in s⁻¹ over one saddle at one site, by harmonic transition-state theory. Each takes its method's energies, and r²SCAN+rVV10's quantum vibrations of the atoms that the zero-point terms cover, with those under 50 cm⁻¹ raised to that. The spread is that of the methods with dispersion. It isn't the whole error, since tunnelling, other paths, anharmonic motion and the other atoms' entropy are left out. None is given where a barrier is too low for the theory, or from a molecule that the method binds by under 3kT. They haven't been checked against measurements, and aren't rates of growth or etching.", "tables": [{"of": "From the surface before the step over the saddle.", "rates": [{"celsius": 100, "log10_per_second": {"r²SCAN+rVV10": -7.7, "HSE06-D3(BJ)": -15.4, "rev-vdW-DF2": -2.1, "RPBE": -7.7, "ωB97M-V": -13.4}, "spread_in_decades": 13.3}, {"celsius": 200, "log10_per_second": {"r²SCAN+rVV10": -3.5, "HSE06-D3(BJ)": -9.6, "rev-vdW-DF2": 0.9, "RPBE": -3.5, "ωB97M-V": -8.0}, "spread_in_decades": 10.5}, {"celsius": 300, "log10_per_second": {"r²SCAN+rVV10": -0.8, "HSE06-D3(BJ)": -5.8, "rev-vdW-DF2": 2.9, "RPBE": -0.8, "ωB97M-V": -4.5}, "spread_in_decades": 8.7}, {"celsius": 400, "log10_per_second": {"r²SCAN+rVV10": 1.1, "HSE06-D3(BJ)": -3.1, "rev-vdW-DF2": 4.2, "RPBE": 1.1, "ωB97M-V": -2.0}, "spread_in_decades": 7.3}]}, {"of": "Backwards from the path's end over the saddle. The molecule can desorb instead, so this doesn't rank gases by how readily they react.", "rates": [{"celsius": 100, "log10_per_second": {"r²SCAN+rVV10": -10.4, "HSE06-D3(BJ)": -19.5, "rev-vdW-DF2": 0.4, "RPBE": -5.1, "ωB97M-V": -17.8}, "spread_in_decades": 19.9}, {"celsius": 200, "log10_per_second": {"r²SCAN+rVV10": -5.6, "HSE06-D3(BJ)": -12.8, "rev-vdW-DF2": 2.9, "RPBE": -1.4, "ωB97M-V": -11.5}, "spread_in_decades": 15.7}, {"celsius": 300, "log10_per_second": {"r²SCAN+rVV10": -2.5, "HSE06-D3(BJ)": -8.5, "rev-vdW-DF2": 4.5, "RPBE": 0.9, "ωB97M-V": -7.4}, "spread_in_decades": 13.0}, {"celsius": 400, "log10_per_second": {"r²SCAN+rVV10": -0.4, "HSE06-D3(BJ)": -5.4, "rev-vdW-DF2": 5.6, "RPBE": 2.6, "ωB97M-V": -4.5}, "spread_in_decades": 11.0}]}]}, "notes": ["In HSE06-D3(BJ) the atoms' moments differ much from r²SCAN+rVV10's in the surface before the step.", "In ωB97M-V the atoms' moments differ much from r²SCAN+rVV10's in the surface before the step."], "states": {"about": "All of these are r²SCAN+rVV10's, unless a key names another method. An atom's number is its place in the cell, and a bonded neighbour is any atom within about 1.3 times the sum of the covalent radii, which at a saddle can be a mere contact. Energies count from the surface before the step, with any arriving gas far away. An imaginary wavenumber is from DFT's curvature along a direction that the optimiser's model gave, so its size is a lower limit. Atoms' moments are Hirshfeld's. A slab's gap and edges are those of the whole thin slab at its k-points, surface states and underside included, so they aren't the material's own. Where a molecule has no bound empty level, its LUMO is a state of its box. The dipole is the whole cell's, and is positive where its positive end is on top.", "in_order": [{"state": "the surface before the step", "is": "a minimum", "energy_eV": 0.0, "lengths_Å": {"H95–C102": 5.63, "Fe101–O94": 3.6, "O94–H95": 0.97, "Fe101–C102": 2.06, "Fe101–C103": 2.08, "Fe101–C104": 2.11, "Fe101–C105": 2.11, "Fe101–C106": 2.08}, "bonded_neighbours_Å": {"O94": "H95 0.97, Si72 1.59", "H95": "O94 0.97", "Fe101": "O98 1.93, O96 2.00, C102 2.06, C106 2.08, C103 2.08, C104 2.11, C105 2.11", "C102": "H107 1.08, C103 1.43, C106 1.43, Fe101 2.06", "C103": "H108 1.08, C104 1.43, C102 1.43, Fe101 2.08", "C104": "H109 1.08, C105 1.42, C103 1.43, Fe101 2.11", "C105": "H110 1.08, C104 1.42, C106 1.42, Fe101 2.11", "C106": "H111 1.08, C105 1.42, C102 1.43, Fe101 2.08"}, "bader_charges_e": {"O94": -1.5, "H95": 0.67, "Fe101": 1.09, "C102": -0.13, "C103": -0.14, "C104": -0.13, "C105": -0.13, "C106": -0.14}, "gap_eV": {"r²SCAN+rVV10": 2.54, "HSE06-D3(BJ)": 3.07}, "band_edges_from_the_vacuum_eV": {"r²SCAN+rVV10": {"highest_filled": -4.92, "lowest_empty": -2.38}, "HSE06-D3(BJ)": {"highest_filled": -5.01, "lowest_empty": -1.94}}, "dipole_e_Å": -0.34}, {"state": "the path's start", "is": "a minimum", "energy_eV": 0.31, "lengths_Å": {"H95–C102": 2.98, "Fe101–O94": 2.06, "O94–H95": 0.96, "Fe101–C102": 2.12, "Fe101–C103": 2.12, "Fe101–C104": 2.08, "Fe101–C105": 2.06, "Fe101–C106": 2.08}, "other_bonds_since_the_reactants": "O96–Fe101 parted"}, {"state": "the saddle", "is": "a saddle", "energy_eV": 1.56, "lengths_Å": {"H95–C102": 1.45, "Fe101–O94": 1.93, "O94–H95": 1.46, "Fe101–C102": 1.98, "Fe101–C103": 1.98, "Fe101–C104": 2.04, "Fe101–C105": 2.04, "Fe101–C106": 1.99}, "angles_deg": {"O94–H95–C102": 161, "Fe101–C102–H95": 52, "H95–O94–Fe101": 53, "C102–Fe101–O94": 95, "C103–Fe101–O94": 116, "C104–Fe101–O94": 157, "C105–Fe101–O94": 152, "C106–Fe101–O94": 112}, "imaginary_wavenumber_per_cm": 986, "bonded_neighbours_Å": {"O94": "Si72 1.60, Fe101 1.93", "H95": "Fe101 1.57", "Fe101": "H95 1.57, O98 1.85, O94 1.93, C102 1.98, C103 1.98, C106 1.99, C105 2.04, C104 2.04", "C102": "H107 1.09, C103 1.46, C106 1.46, Fe101 1.98", "C103": "H108 1.08, C104 1.42, C102 1.46, Fe101 1.98", "C104": "H109 1.08, C105 1.42, C103 1.42, Fe101 2.04", "C105": "H110 1.08, C104 1.42, C106 1.42, Fe101 2.04", "C106": "H111 1.08, C105 1.42, C102 1.46, Fe101 1.99"}, "bader_charges_e": {"O94": -1.42, "H95": 0.26, "Fe101": 1.16, "C102": -0.17, "C103": -0.13, "C104": -0.1, "C105": -0.08, "C106": -0.11}, "gap_eV": {"r²SCAN+rVV10": 2.21, "HSE06-D3(BJ)": 4.14}, "dipole_e_Å": -0.06, "other_bonds_since_the_reactants": "O96–Fe101 parted"}, {"state": "the path's end", "is": "a minimum", "energy_eV": -0.19, "lengths_Å": {"H95–C102": 1.09, "Fe101–O94": 1.84, "O94–H95": 2.47, "Fe101–C102": 2.68, "Fe101–C103": 2.21, "Fe101–C104": 2.12, "Fe101–C105": 2.36, "Fe101–C106": 2.61}, "bonded_neighbours_Å": {"O94": "Si72 1.59, Fe101 1.84", "H95": "C102 1.09", "Fe101": "O98 1.83, O94 1.84, C104 2.12, C103 2.21, C105 2.36", "C102": "H95 1.09, H107 1.10, C106 1.50, C103 1.51", "C103": "H108 1.08, C104 1.39, C102 1.51, Fe101 2.21", "C104": "H109 1.08, C103 1.39, C105 1.46, Fe101 2.12", "C105": "H110 1.08, C106 1.36, C104 1.46, Fe101 2.36", "C106": "H111 1.08, C105 1.36, C102 1.50"}, "bader_charges_e": {"O94": -1.5, "H95": 0.09, "Fe101": 1.39, "C102": 0.0, "C103": -0.16, "C104": -0.16, "C105": -0.1, "C106": -0.06}, "moments_muB": {"cell": 4.0, "Fe101": 3.45, "O98": 0.18, "O94": 0.15}, "gap_eV": {"r²SCAN+rVV10": 1.46, "HSE06-D3(BJ)": 3.05}, "dipole_e_Å": 0.09, "other_bonds_since_the_reactants": "O96–Fe101 parted"}, {"state": "the surface after the step", "is": "a minimum", "lengths_Å": {"Fe101–O94": 1.83}, "bonded_neighbours_Å": {"O94": "Si72 1.60, Fe101 1.83", "Fe101": "O98 1.79, O94 1.83"}, "bader_charges_e": {"O94": -1.48, "Fe101": 1.32}, "moments_muB": {"cell": 4.0, "Fe101": 3.61, "O98": 0.14, "O94": 0.13}, "gap_eV": {"r²SCAN+rVV10": 1.62, "HSE06-D3(BJ)": 3.95}, "band_edges_from_the_vacuum_eV": {"r²SCAN+rVV10": {"highest_filled": -5.05, "lowest_empty": -3.42}, "HSE06-D3(BJ)": {"highest_filled": -6.65, "lowest_empty": -2.7}}, "dipole_e_Å": -0.14}, {"state": "the leaving gas", "is": "a molecule of C₅H₆", "lengths_Å": {"H95–C102": 1.1}, "bonded_neighbours_Å": {"H95": "C102 1.10", "C102": "H107 1.10, H95 1.10, C106 1.50, C103 1.50", "C103": "H108 1.08, C104 1.35, C102 1.50", "C104": "H109 1.08, C103 1.35, C105 1.46", "C105": "H110 1.08, C106 1.35, C104 1.46", "C106": "H111 1.08, C105 1.35, C102 1.50"}, "bader_charges_e": {"H95": 0.03, "C102": 0.02, "C103": -0.05, "C104": -0.04, "C105": -0.04, "C106": -0.05}, "homo_lumo_gap_eV": {"r²SCAN+rVV10": 4.15, "HSE06-D3(BJ)": 5.0}}]}, "structures": {"about": "Positions in Å of the reacting groups and the atoms that hold them, with the vacuum along +z. The slab is periodic in its plane, so two bonded atoms may be printed a cell apart. The minima and saddles are r²SCAN+rVV10's.", "the path's start": "Si72 8.63 5.65 14.50; O94 7.42 5.76 15.64; H95 7.11 6.66 15.81; O98 7.19 3.06 16.05; Fe101 5.88 4.41 15.92; C102 4.27 5.78 15.89; C103 4.15 4.93 17.02; C104 4.08 3.59 16.56; C105 4.15 3.61 15.13; C106 4.27 4.97 14.72; H107 4.36 6.86 15.92; H108 4.15 5.25 18.06; H109 4.03 2.70 17.17; H110 4.14 2.75 14.48; H111 4.37 5.33 13.70", "the saddle": "Si72 8.57 5.65 14.54; O94 7.42 5.74 15.65; H95 6.00 6.05 15.50; O98 7.11 3.09 16.01; Fe101 5.94 4.50 15.76; C102 4.56 5.87 15.40; C103 4.30 5.18 16.65; C104 4.14 3.79 16.37; C105 4.30 3.59 14.98; C106 4.57 4.84 14.37; H107 4.46 6.94 15.23; H108 4.30 5.64 17.63; H109 4.02 3.01 17.11; H110 4.34 2.63 14.48; H111 4.80 5.00 13.33", "the path's end": "Si72 8.55 5.71 14.54; O94 7.37 5.84 15.59; H95 5.29 7.16 15.84; O98 7.15 2.87 16.15; Fe101 6.26 4.46 16.08; C102 4.47 6.45 15.92; C103 4.55 5.47 17.07; C104 4.22 4.21 16.59; C105 4.10 4.27 15.13; C106 4.31 5.56 14.73; H107 3.55 7.06 16.03; H108 4.59 5.76 18.11; H109 4.06 3.31 17.18; H110 3.92 3.42 14.49; H111 4.34 5.90 13.71"}, "notes_on_the_results": {"doubts": ["A lower electronic state turned up at the path's start and the path's end, and was relaxed there. The path itself was followed in a higher one.", "The total spin changes between the saddle and the path's end. The crossing between the spin states wasn't calculated, and may lie higher or slow the step.", "The step draws O98 and O94, which are to hold Fe101, from 4.9 to 3.6 Å apart. Its energies include any strain of that, and may be far lower at a closer pair.", "The single point of the saddle has a force of 0.86 eV/Å, where the run that made its structure had 0.02."]}, "run_times": ["search for the lowest product with the learned potential PET-MAD and D3(BJ), 2 runs (111 to 122 atoms): 673 to 752 s each on 16 vCPUs (AMD EPYC).", "first guesses at the step's saddles with the learned potential PET-MAD and D3(BJ), 2 runs (111 to 122 atoms): 682 to 815 s each on 16 vCPUs (AMD EPYC).", "relaxations with a learned potential, and not DFT, 2 runs (100 to 111 atoms): 18 to 63 s each on one shared H100.", "checks of the proposed structures with the learned potential PET-MAD and D3(BJ), 3 runs (111 to 122 atoms): 77 to 307 s each on 8 vCPUs (AMD EPYC, Intel Xeon).", "r²SCAN+rVV10 relaxation in our DFT code, with the learned potential PET-MAD choosing the steps, 24 runs (100 to 111 atoms): 56 to 987 s each on 16 vCPUs (AMD EPYC, AMD EPYC 9755, Intel Xeon).", "r²SCAN+rVV10 single point in our DFT code, with a search for lower electronic states, 28 runs (100 to 111 atoms): 40 to 1,178 s each on 16 vCPUs (AMD EPYC, AMD EPYC 9755, Intel Xeon, Intel Xeon 6975P-C).", "r²SCAN+rVV10 relaxation of a molecule in our DFT code, with the learned potential PET-MAD choosing the steps, 3 runs (11 to 21 atoms): 20 to 92 s each on 8 vCPUs (AMD EPYC, Intel Xeon).", "r²SCAN+rVV10 single point of a molecule in our DFT code, with a search for lower electronic states, 3 runs (11 to 21 atoms): 33 to 186 s each on 8 vCPUs (AMD EPYC, Intel Xeon).", "search for the step's paths with the learned potential PET-MAD and D3(BJ) (111 atoms): 3,421 s on 16 vCPUs (Intel Xeon).", "searches for saddles and their ends with a learned potential, and not DFT, 3 runs (111 atoms): 14 to 434 s each on one shared H100.", "turning groups about their bonds, with no energies: 2 s on 4 vCPUs (Intel Xeon).", "r²SCAN+rVV10 search for saddles and their ends in our DFT code, with the learned potential PET-MAD choosing the steps (111 atoms): 2,751 s on 16 vCPUs (Intel Xeon).", "rev-vdW-DF2 single point in our DFT code, with a search for lower electronic states, 2 runs (100 to 111 atoms): 108 to 443 s each on 16 vCPUs (AMD EPYC 9755, Intel Xeon).", "RPBE single point in our DFT code, with a search for lower electronic states, 2 runs (100 to 111 atoms): 88 to 203 s each on 16 vCPUs (AMD EPYC 9755, Intel Xeon).", "HSE06-D3(BJ) single point in our DFT code, with a search for lower electronic states, 2 runs (100 to 111 atoms): 25 to 26 s each on one H100.", "ωB97M-V single point in our DFT code, with a search for lower electronic states, 2 runs (100 to 111 atoms): 70 to 80 s each on one H100.", "rev-vdW-DF2 single point of a molecule in our DFT code, with a search for lower electronic states (11 atoms): 38 s on 8 vCPUs (AMD EPYC 9755).", "RPBE single point of a molecule in our DFT code, with a search for lower electronic states (11 atoms): 11 s on 8 vCPUs (AMD EPYC 9755).", "HSE06-D3(BJ) single point of a molecule in our DFT code, with a search for lower electronic states (11 atoms): 26 s on 8 vCPUs (AMD EPYC).", "ωB97M-V single point of a molecule in our DFT code, with a search for lower electronic states (11 atoms): 68 s on 8 vCPUs (AMD EPYC).", "rev-vdW-DF2 single points on 3 structures in our DFT code, with a search for lower electronic states (111 atoms): 625 s on 16 vCPUs (Intel Xeon).", "RPBE single points on 3 structures in our DFT code, with a search for lower electronic states (111 atoms): 339 s on 16 vCPUs (Intel Xeon).", "HSE06-D3(BJ) single points on 3 structures in our DFT code, with a search for lower electronic states (111 atoms): 76 s on one H100.", "ωB97M-V single points on 3 structures in our DFT code, with a search for lower electronic states (111 atoms): 188 s on one H100.", "r²SCAN+rVV10 force constants by finite differences in our DFT code, 4 runs (100 to 111 atoms): 1,115 to 2,133 s each on 16 vCPUs (AMD EPYC, AMD EPYC 9755, Intel Xeon).", "r²SCAN+rVV10 force constants by finite differences in our DFT code (11 atoms): 215 s on 8 vCPUs (AMD EPYC)."]}